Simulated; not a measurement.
{"formula": "Ta4VRu3", "space_group": "Pmmm", "property": "optical response and colour of a metal", "method": {"name": "r²SCAN", "program": "dft", "known_error": "In our tests on 21 metals, its reflectance near 633 nm missed the measured one by 4 percentage points in the median, but by 19 to 28 in copper, TiN and AuAl₂, and in an earlier test by 38 in VN."}, "notes": ["The spectrum is that of independent particles, without local fields or spin–orbit coupling. The free electrons' damping isn't calculated, but taken as 0.1 eV. The transitions between bands are smeared by 0.1 eV, and their lifetimes, which would smooth peaks and dips, are left out.", "A reflectance is a flat surface's at normal incidence, and the colour is that of its mirror reflection in daylight. They and ε are means over polarisations. The film is free-standing and has that mean ε, and the sunlight is AM1.5G. The sphere is far smaller than the wavelength, and a value for a range is a mean over photon energy.", "The lowest plasmon is taken as the first energy at which ε₁ rises through zero with an ε₂ under 2, or under 5 if that zero is sharp. The strongest peak of energy loss can lie far higher. Over 8 eV ε₁ often grazes zero, so the plasmon can be many eV wide, and another zero could have counted. Its energy hasn't been tested against measurement."], "structure": {"cell": {"a": 3.147, "b": 4.461, "c": 8.887}, "sites": [["Ta", "1a", 0, 0, 0], ["Ta", "1c", 0, 0, 0.5], ["Ta", "2r", 0, 0.5, 0.2418], ["V", "1f", 0.5, 0.5, 0], ["Ru", "1h", 0.5, 0.5, 0.5], ["Ru", "2s", 0.5, 0, 0.2544]], "relaxed_in": "r²SCAN", "starting_structure": "a calculated one from the Alexandria database"}, "values": {"unscreened_plasma_energy_of_free_electrons_eV": 3.84, "least_unscreened_plasma_energy_over_polarisations_eV": 2.83, "polarisation_of_plasmon_and_onset": "along a", "lowest_plasmon_eV": 16.34, "interband_onset_eV": null, "reflectance_percent": {"450 nm": 56, "550 nm": 57, "633 nm": 58, "650 nm": 58}, "permittivity_at_633_nm": {"ε1": 5.3, "ε2": 31}, "interband_ε2": {"0.5 eV": 60, "0.75 eV": 47, "1 eV": 41, "1.25 eV": 40, "1.5 eV": 36, "2 eV": 31, "3 eV": 22, "5 eV": 15}, "colour_CIELAB": {"L*": 80, "a*": 1, "b*": 1, "C*": 2}, "sunlight_absorbed_by_an_opaque_piece_percent": 40, "daylight_through_a_10_nm_film_percent": 15, "width_of_hyperbolic_range_eV": 0.0, "absorption_of_a_small_sphere_in_water_um2_per_um3": {"400 to 700 nm": 9.3, "700 to 1350 nm": 3.5}, "mean_interband_ε2_from_800_to_2500_nm": 43}, "ground_state": {"method": "r²SCAN", "program": "dft", "energy_above_hull_meV_per_atom": 19, "magnetic_order": "none"}, "notes_on_the_results": {"notes": ["The free electrons' plasma energy is 3.84 eV (4.4 along a, 4.2 along b and 2.8 along c). The plasmon is given for light polarised along a, where the crystal conducts best. That polarisation's ε₁ first rises through zero at 0.84 eV, but with an ε₂ of 43 that is too damped to count as a plasmon. The lowest zero that is sharp, or has little loss, is the plasmon at 16.34 eV.", "For light polarised along a, the ε₂ of the transitions between bands is already over 1 at 0.3 eV, the lowest energy that is looked at, so no onset is given. A clear window, in which it stays under 1 just above the plasmon, is looked for only where the plasmon lies under 5 eV.", "At 633 nm, depending on the polarisation, it reflects 59% along a, 54% along b and 62% along c, a contrast of 8 points.", "The absorption of a small sphere of it in water has no strong, clear peak between 0.5 and 5 eV, but rises to 35 μm² per μm³ by 5 eV. The sphere's plasmon needs ε₁ near −3.5 and a small ε₂.", "From 3.33 eV to 3.87 eV, ε₁ is negative for one polarisation and positive for another, and that is the widest of several such stretches. But to count as hyperbolic it has to be larger in size than ε₂ in both, and no such range is 0.05 eV wide. Within that stretch it comes nearest at 3.53 eV, where ε is −1.5 + 20i along a, 1.7 + 23i along b and 1.7 + 22i along c.", "The remaining notes are on the crystal's structure and ground state.", "Another structure of this formula, one built by analogy with a form of Ta₄NbRu₃, in space group P4/mmm, lies 14 meV per atom below the crystal."]}, "run_times": {"this_property": ["r²SCAN single point with independent-particle optics (8 atoms, 504 k-points, 252-point k-mesh for the optics, 138 bands, k·p interpolation between the k-points): 99 s on 4 vCPUs (AMD EPYC)."]}}